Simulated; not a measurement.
{"formula": "CaBi4Si3O13", "space_group": "P6_3", "property": "refractive index and optical absorption", "method": {"name": "r²SCAN with spin–orbit coupling, by independent particles, with the shift that would give HSE06's gap without the coupling, and without excitons, local fields or phonons", "program": "dft", "known_error": "In our tests it missed 15 measured gaps of compounds of Tl, Pb or Bi by 0.4 eV on average, mostly too low, and eight refractive indices were 4% too high."}, "notes": ["Each transition is smeared by 0.1 eV, which limits how well an onset is placed.", "The remaining notes are on the crystal's structure and ground state.", "With spin–orbit coupling a gap in r²SCAN is usually too narrow, so it needn't be nearer the real one than the gap without."], "caution": "The crystal's structure or ground state is in some doubt; see the notes after the results.", "structure": {"cell": {"a": 9.638, "c": 7.073}, "sites": [["Ca", "2b", "1/3", "2/3", -0.0031], ["Bi", "2b", "1/3", "2/3", 0.4762], ["Bi", "6c", 0.0167, 0.2409, 0.7284], ["Si", "6c", 0.0259, 0.6194, 0.7608], ["O", "2a", 0, 0, 0.1712], ["O", "6c", 0.0759, 0.7428, 0.9411], ["O", "6c", 0.0928, 0.7469, 0.5828], ["O", "6c", 0.1272, 0.5265, 0.7651], ["O", "6c", 0.1649, 0.5032, 0.2512]], "relaxed_in": "r²SCAN", "starting_structure": "a guess, made by putting other elements into another crystal's structure, and relaxing or resizing it with learned potentials"}, "values": {"refractive_index_at_long_wavelengths": 2.09, "electronic_permittivity": 4.38, "refractive_index_at_589_nm": 2.16, "refractive_index_at_589_nm_by_polarisation": {"across c": 2.18, "along c": 2.13}, "birefringence_at_long_wavelengths": 0.036, "birefringence_at_589_nm": 0.046, "abbe_number": 22, "onset_of_direct_absorption_at_1_per_μm_eV": 4.14, "onset_above_band_gap_eV": 0.13, "onset_of_direct_absorption_at_10_per_μm_eV": 4.4, "direct_absorption_at_589_nm_per_μm": 0, "efficiency_of_an_ideal_solar_cell_0.5_μm_thick_by_direct_absorption_percent": 0.0}, "ground_state": {"method": "r²SCAN", "program": "dft", "energy_above_hull_meV_per_atom": 9, "magnetic_order": "none"}, "notes_on_the_results": {"notes": ["Every transition is moved up by 0.76 eV, which without the coupling would make the least direct gap 4.89 eV, as in HSE06. The coupling narrows r²SCAN's least direct gap by 0.75 eV, to 3.38 eV, which the shift makes 4.14 eV. It narrows r²SCAN's band gap by 0.72 eV, and the same change turns the 4.72 eV in HSE06 into 4.00 eV.", "Up to 11 eV, the mean ε₂, smoothed by 0.1 eV, has peaks of 5.1 at 5.0 eV and 5.2 at 6.9 eV.", "Without the coupling, by the same functional and shift, absorption would reach 1 per μm at 4.89 eV, which is 0.17 eV above its band gap of 4.72 eV; the index at 589 nm would be 2.10; the Abbe number would be 28.7; a film's efficiency would be 0.0%.", "The remaining notes are on the crystal's structure and ground state.", "The ground state's band edges weren't searched for again with spin–orbit coupling, so its gap with that may be too wide.", "Without spin–orbit coupling, a wide gap in r²SCAN of an oxide of Bi is typically within about 10% of the measured edge of absorption."]}, "run_times": {"this_property": ["r²SCAN single point (42 atoms, 36 k-points): 40 s on 4 vCPUs (AMD EPYC).", "HSE06 single point with band energies (42 atoms, 12 k-points, bands at 5 k-points): 1.9 min on 16 vCPUs (AMD EPYC).", "r²SCAN+SOC single point with band energies (42 atoms, 36 k-points, with a search for the band edges over many further k-points): 53 s on 16 vCPUs (AMD EPYC).", "r²SCAN+SOC single point with independent-particle optics (42 atoms, 36 k-points, 972-point k-mesh for the optics, 586 bands): 22 min on 16 vCPUs (AMD EPYC).", "r²SCAN single point with independent-particle optics (42 atoms, 36 k-points, 972-point k-mesh for the optics, 293 bands): 4.4 min on 16 vCPUs (AMD EPYC).", "r²SCAN single point with independent-particle optics (42 atoms, 36 k-points, 293 bands, k·p interpolation between the k-points): 3.1 min on 4 vCPUs (AMD EPYC).", "Together these used 8.0 vCPU-hours."]}}